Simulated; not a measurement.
{"formula": "HfTiInC", "space_group": "P6_3mc", "property": "electric field gradients and quadrupole couplings", "method": {"name": "r²SCAN", "program": "dft", "known_error": "In our tests on 74 crystals, 83 quadrupole couplings of various elements lay typically 10% from the measured ones, and within 25% four times in five, though small ones can be far off."}, "notes": ["The gradients are for atoms at rest. Vzz is the tensor's principal value of largest size. A coupling is the size of eQVzz/h, for the isotope's tabulated quadrupole moment Q (Stone, IAEA, INDC(NDS)-0833, 2021).", "Spin–orbit coupling is left out, which can move the gradients at and beside Hf and In. In our tests it moved some heavy elements' by next to nothing, and Bi's in Bi₂Se₃ by over half."], "caution": "Some of these results are doubtful; see the notes after them.", "values": {"sites": {"Hf": {"Vzz_1e21_V_per_m2": 14.4, "asymmetry": 0.0, "isotope": "177Hf", "quadrupole_coupling_size_MHz": 1177, "highest_NQR_line_MHz": 252}, "Ti": {"Vzz_1e21_V_per_m2": 2.02, "asymmetry": 0.0, "isotope": "49Ti", "quadrupole_coupling_size_MHz": 12.1, "highest_NQR_line_MHz": 2.59}, "In": {"Vzz_1e21_V_per_m2": -24.9, "asymmetry": 0.0, "Vzz_axis": "along c", "isotope": "115In", "quadrupole_coupling_size_MHz": 466, "highest_NQR_line_MHz": 77.6}, "C": {"Vzz_1e21_V_per_m2": 0.26, "asymmetry": 0.0}}}, "structure": {"cell": {"a": 3.229, "c": 14.468}, "sites": [["Hf", "2b", "1/3", "2/3", 0], ["Ti", "2b", "1/3", "2/3", 0.3392], ["In", "2b", "1/3", "2/3", 0.6743], ["C", "2a", 0, 0, 0.4131]], "relaxed_in": "r²SCAN", "starting_structure": "a calculated one from the Open Quantum Materials Database"}, "ground_state": {"method": "r²SCAN", "program": "dft", "energy_above_hull_meV_per_atom": 21, "magnetic_order": "none"}, "notes_on_the_results": {"notes": ["By Löwdin's projections, In's p orbital along the axis of Vzz holds 1.07 electrons, and the two across it 0.64 each on average. These counts move charge from anions to cations, so they compare only between sites with like neighbours, and to about 0.03 electron. In our tests such counts followed large changes of a gradient, but not always those of about 10%.", "At Hf, Ti and C, a coarser mesh of k-points may change the gradient by up to a quarter, or by 0.04 × 10²¹ V/m² where it is small."]}, "run_times": {"this_property": ["r²SCAN single point with electric field gradients (8 atoms, 3,750 k-points): 27 s on 16 vCPUs (AMD EPYC).", "r²SCAN single point with electric field gradients (8 atoms, 2,000 k-points): 36 s on 4 vCPUs (AMD EPYC).", "r²SCAN single point (8 atoms, 900 k-points): 29 s on 4 vCPUs (AMD EPYC).", "Together these used 12 vCPU-minutes."]}}